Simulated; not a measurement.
{"formula": "Rb4PbCu3F12", "space_group": "Im-3m", "property": "relaxed structure and formation energy", "method": {"name": "r²SCAN+U (U = 3 eV on Cu)", "program": "our DFT code", "known_error": "On oxides, oxysalts and halides of mono- and divalent Cu in our tests, each left out of the fit of its elements' energies, it missed measured formation enthalpies by 0.02 eV per atom on average. Its competing phases and elements may have used any of our builds. Put on one zero, their energies agreed within 0.13 meV per atom in nine of ten, but about one magnetic run in fifty ended in another state."}, "notes": ["A learned potential took the relaxation's first steps, and DFT finished it. No distortion of lower symmetry was looked for, except any that an order of spins or orbitals brings, so the crystal may be unstable against one.", "The values with spin–orbit coupling rest on a further run, with no atom moved and the spins started along c. All the others leave it out. In our tests on six compounds, our DFT code and VASP differed by 0.01 eV per atom on average in the coupling's effect on the formation energy.", "The hull is built from a list of measured and predicted phases of these elements, in the same method. Most of those were relaxed by a learned potential and then loosely by DFT, which in a few left the potential's cell as it was.", "The energies of the metals with a U, and of O₂, F₂ and Cl₂, each have a shift that is fitted to measured formation enthalpies.", "A label such as F1 counts that element's sites, in the structure's order.", "The formation energy is relative to bcc Rb, fcc Pb, Cu's fitted energy and F₂'s fitted energy.", "Our list of phases has no other structure of this formula, so none was compared.", "In our tests on five chlorides and bromides, the gap in r²SCAN with a U was up to 1.5 eV too narrow. We have tested no fluoride, whose gap may be several eV too narrow.", "r²SCAN+U can choose the wrong magnetic order, or give one to a crystal that really has none.", "Where Cu is beyond divalent, the gap and the moments can be false: r²SCAN with a U gave both to LaCuO₃, whose films are paramagnetic metals (Wang et al., arXiv:2504.07369, 2025)."], "caution": "Some of these results are doubtful; see the notes after them.", "values": {"formation_energy_eV_per_atom": -2.443, "energy_above_hull_meV_per_atom": 45, "band_gap_eV": 1.97, "density_g_per_cm3": 5.2, "volume_Å3_per_atom": 15.46, "magnetic_order": "antiferromagnetic", "kind_of_order_is_decided_in_this_method": true, "net_moment_μB_per_formula_unit": 0.0, "formation_energy_with_spin_orbit_eV_per_atom": -2.425, "band_gap_with_spin_orbit_eV": 1.89, "dimensions_of_bonding": 3, "is_polar": false, "nearest_neighbours_Å": {"Cu–F": 1.89, "Pb–F": 2.37, "Rb–F": 3.01}, "neighbours": {"Rb": "12 F (6 at 3.01 and 6 at 3.02 Å) [RbF₁₂ cuboctahedron]", "Pb": "6 F at 2.37 Å [PbF₆ octahedron]", "Cu": "6 F (2 at 1.89 and 4 at 2.13 Å, the nearest two 180° apart) [CuF₆ octahedron, uneven bonds]", "F1": "2 Cu at 2.13 Å (180° apart) and 4 Rb at 3.01 Å", "F2": "1 Cu at 1.89 Å, 1 Pb at 2.37 Å (Cu–F–Pb 180°) and 4 Rb at 3.02 Å"}, "shortest_distances_of_other_pairs_Å": {"Rb–Pb": 3.69, "Rb–Cu": 3.69}, "lowest_mixture_of_other_formulas": [{"formula": "RbCuF3", "space_group": "I4/mcm", "share_of_atoms": 0.5, "formation_energy_eV_per_atom": -2.406, "structure_is_from": "the Materials Project"}, {"formula": "Rb2CuF4", "space_group": "Cmce", "share_of_atoms": 0.35, "formation_energy_eV_per_atom": -2.571, "structure_is_by_analogy": true}, {"formula": "PbF2", "space_group": "Fm-3m", "share_of_atoms": 0.15, "formation_energy_eV_per_atom": -2.571, "structure_is_from": "the Materials Project"}], "energy_above_that_mixture_meV_per_atom": 45}, "structure": {"cell": {"a": 8.519}, "sites": [["Rb", "8c", 0.25, 0.25, 0.25], ["Pb", "2a", 0, 0, 0], ["Cu", "6b", 0, 0.5, 0.5], ["F", "12d", 0.25, 0, 0.5], ["F", "12e", 0.278, 0, 0]], "relaxed_in": "r²SCAN+U (U = 3 eV on Cu)", "before_relaxation": {"source": "a calculated one from the Alexandria database", "space_group": "Im-3m", "cell": {"a": 8.637}, "sites": [["Rb", "8c", 0.25, 0.25, 0.25], ["Pb", "2a", 0, 0, 0], ["Cu", "6b", 0, 0.5, 0.5], ["F", "12d", 0.25, 0, 0.5], ["F", "12e", 0.2747, 0, 0]]}}, "notes_on_the_results": {"notes": ["Through its 6 F, Pb shares corners with 6 Cu. Through its 6 F, Cu shares corners with 2 Pb and 4 Cu (Cu–F–Cu 180°). That count leaves out Rb.", "Occupations of the d shells' natural orbitals, out of 1 for each spin, with U = 3 eV on Cu: Cu, majority 1.00 × 3, 0.99 × 2 and minority 1.00 × 3, 0.99, 0.19.", "The electrons with a U may settle in several states, and this is the lowest that a search found in this cell.", "Whether the band gap is direct is left open, since the calculated cell, of 40 atoms, is nearly 8 copies of a smaller one, whose bands it folds together."]}, "run_times": {"relaxation_and_ground_state": ["The learned potential PET-MAD, first guess at the structure, which DFT may not use (20 atoms): 18 s on 4 vCPUs (Intel Xeon).", "Our DFT code, r²SCAN+U single point, 13 runs: from 9 s (20 atoms, 3×3×3 k-mesh, light settings) to 50 s (20 atoms, 108 k-points, spin-polarised) on 4 vCPUs (Intel Xeon), summing to 5.9 min.", "Our DFT code, r²SCAN+U single point (40 atoms, 54 k-points, spin-polarised): 28 s on 16 vCPUs (Intel Xeon).", "Our DFT code, r²SCAN+U search for the lowest filling of the orbitals, 2 runs (spin-polarised, light settings): 19 s (40 atoms, 4 k-points) and 52 s (20 atoms, 2×2×2 k-mesh) on 4 vCPUs (Intel Xeon).", "Our DFT code, r²SCAN+U relaxation (20 atoms, 3×3×3 k-mesh, spin-polarised, 5 steps): 20 s on 4 vCPUs (Intel Xeon).", "Our DFT code, r²SCAN+U single point with band energies, 3 runs (40 atoms, spin-polarised): from 20 s (3×3×3 k-mesh, bands at 9 k-points) to 74 s (54 k-points, bands at 26 k-points) on 16 vCPUs (Intel Xeon), summing to 2.6 min.", "Our DFT code, r²SCAN+U+SOC single point with band energies (40 atoms, 3×3×3 k-mesh, bands at 9 k-points): 2.2 min on 16 vCPUs (Intel Xeon).", "Together these used 1.9 vCPU-hours."]}}